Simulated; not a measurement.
{"series": "A vacancy on As's site in different crystals, at a charge of +1, as a scatterer of heat", "what_changes": "the host, in order of its own conductivity", "about": "These values are gathered from the members' own records, and the series may have further members that aren't given here. A pair of members is compared in the methods that have both. The methods disagree on it if two put it in opposite orders, each by more than any stated margin, and it's otherwise too close to tell if one is within that margin. Signs are counted likewise. A percentage is null where the mean size is within the margin. Agreement between methods doesn't show that they're right.", "quantities": [{"quantity": "the thermal resistivity that 1e20 defects per cm³ add at 300 K, in m K/kW", "methods_and_checks": ["Each value is from VASP's force constants in that method, our T-matrix for one defect, and phono3py's Boltzmann equation, with our own sum over the three lowest branches. HSE06 and PBEsol take part of their force constants from r²SCAN, so the three aren't independent. Scattering by free carriers is left out, and for dopants that give them the measured added resistivity is typically four times r²SCAN's. For other impurities r²SCAN's is typically off by a factor of 1.6, either way. Both missed our pass mark of 1.5. Defects nearly always lower the conductivity, so the tally of signs says little here."], "members": [{"member": "InAs", "r²SCAN": 71.0, "HSE06": 63.3, "PBEsol": 82.9}, {"member": "GaAs", "r²SCAN": 36.0, "HSE06": 35.0, "PBEsol": 41.9}, {"member": "AlAs", "note": "It's rough in every method, for a reason that its own record gives.", "r²SCAN": 38.5, "HSE06": 40.9, "PBEsol": 47.6}, {"member": "BAs", "r²SCAN": 10.2, "HSE06": 10.0, "PBEsol": 10.4}], "agreement": {"all methods": {"on_each_member's_sign": {"agree": 4, "disagree": 0}, "on_each_pair's_order": {"agree": 6, "disagree": 0}}, "HSE06 against r²SCAN": {"on_each_member's_sign": {"agree": 4, "disagree": 0}, "on_each_pair's_order": {"agree": 6, "disagree": 0}, "mean_difference": -1.63, "mean_absolute_difference_as_percent_of_the_mean_size": 7.3, "mean_absolute_difference_in_changes_between_members_as_percent_of_their_mean_size": 16.8}, "PBEsol against r²SCAN": {"on_each_member's_sign": {"agree": 4, "disagree": 0}, "on_each_pair's_order": {"agree": 6, "disagree": 0}, "mean_difference": 6.78, "mean_absolute_difference_as_percent_of_the_mean_size": 17.4, "mean_absolute_difference_in_changes_between_members_as_percent_of_their_mean_size": 20.7}}}, {"quantity": "the fall in the conductivity, as a mean over directions, at 300 K with 1e20 defects per cm³, in per cent", "methods_and_checks": ["Each value is from VASP's force constants in that method, our T-matrix for one defect, and phono3py's Boltzmann equation, with our own sum over the three lowest branches. HSE06 and PBEsol take part of their force constants from r²SCAN, so the three aren't independent. Scattering by free carriers is left out, and for dopants that give them the measured added resistivity is typically four times r²SCAN's. For other impurities r²SCAN's is typically off by a factor of 1.6, either way. Both missed our pass mark of 1.5. Defects nearly always lower the conductivity, so the tally of signs says little here."], "members": [{"member": "InAs", "r²SCAN": 64.2, "HSE06": 64.3, "PBEsol": 64.1}, {"member": "GaAs", "r²SCAN": 60.9, "HSE06": 62.1, "PBEsol": 60.7}, {"member": "AlAs", "note": "It's rough in every method, for a reason that its own record gives.", "r²SCAN": 79.4, "HSE06": 80.3, "PBEsol": 77.1}, {"member": "BAs", "r²SCAN": 93.7, "HSE06": 94.2, "PBEsol": 92.8}], "agreement": {"margin": 1.0, "all methods": {"on_each_member's_sign": {"agree": 4, "disagree": 0}, "on_each_pair's_order": {"agree": 6, "disagree": 0}}, "HSE06 against r²SCAN": {"on_each_member's_sign": {"agree": 4, "disagree": 0}, "on_each_pair's_order": {"agree": 6, "disagree": 0}, "mean_difference": 0.675, "mean_absolute_difference_as_percent_of_the_mean_size": 0.9, "mean_absolute_difference_in_changes_between_members_as_percent_of_their_mean_size": 3.3}, "PBEsol against r²SCAN": {"on_each_member's_sign": {"agree": 4, "disagree": 0}, "on_each_pair's_order": {"agree": 6, "disagree": 0}, "mean_difference": -0.875, "mean_absolute_difference_as_percent_of_the_mean_size": 1.2, "mean_absolute_difference_in_changes_between_members_as_percent_of_their_mean_size": 6.4}}}]}